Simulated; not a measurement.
{"formula": "C5H5CoN5O3", "space_group": "P-1", "property": "band gap", "method": {"name": "HSE06, without phonons or spin–orbit coupling", "program": "dft", "known_error": "In our tests on 44 magnetic insulators of 3d metals, HSE06 missed the measured gap, mostly an edge of absorption, by 0.7 eV on average, and was usually too wide."}, "notes": ["Whether the gap is direct is judged in the zone of the magnetic cell, which is twice as large as the crystal's primitive cell and folds its bands.", "Excitations within a partly filled d shell can absorb light far below this gap.", "The remaining notes are on the crystal's structure and ground state.", "r²SCAN makes azides too stable beside N₂. So an azide can seem stable though the real one would release energy by giving off N₂.", "r²SCAN+rVV10 can choose the wrong magnetic order, or give one to a crystal that really has none."], "structure": {"cell": {"a": 6.96, "b": 6.993, "c": 7.957, "alpha": 105.83, "beta": 95.57, "gamma": 101.64}, "sites": [["Co", "2i", 0.0613, 0.0427, 0.2179], ["C", "2i", 0.2697, 0.7711, 0.3375], ["C", "2i", 0.3022, 0.8096, 0.7923], ["C", "2i", 0.3792, 0.1054, 0.7169], ["C", "2i", 0.4247, 0.9108, 0.279], ["C", "2i", 0.4985, 0.797, 0.8017], ["O", "2i", 0.097, 0.8083, 0.3266], ["O", "2i", 0.1374, 0.292, 0.4456], ["O", "2i", 0.3196, 0.6396, 0.3979], ["N", "2i", 0.0551, 0.1992, 0.03], ["N", "2i", 0.1577, 0.3503, 0.0129], ["N", "2i", 0.2425, 0.9667, 0.7564], ["N", "2i", 0.2539, 0.4926, 0.9902], ["N", "2i", 0.3639, 0.0603, 0.23], ["H", "2i", 0.0489, 0.2922, 0.5344], ["H", "2i", 0.1934, 0.4313, 0.44], ["H", "2i", 0.1919, 0.6939, 0.8193], ["H", "2i", 0.333, 0.2285, 0.6787], ["H", "2i", 0.4575, 0.3303, 0.1662]], "relaxed_in": "r²SCAN+rVV10", "starting_structure": "a measured one from the Crystallography Open Database"}, "values": {"band_gap_eV": 2.69, "gap_type": "direct", "least_direct_gap_eV": 2.69}, "ground_state": {"method": "r²SCAN+rVV10", "program": "dft", "energy_above_hull_meV_per_atom": 248, "band_gap_eV": 1.33, "magnetic_order": "antiferromagnetic"}, "run_times": {"this_property": ["HSE06 single point with band energies (76 atoms, 12 k-points, bands at 6 k-points, spin-polarised): 1.7 min on 32 vCPUs (AMD EPYC)."]}}